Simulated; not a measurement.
{"formula": "Sr2InGa", "space_group": "P4/mmm", "property": "plasma frequency and Fermi velocity", "method": {"name": "r²SCAN", "program": "The DFT code and BoltzTraP2 26.3.1", "known_error": "In our tests on 28 metals, its plasma frequencies missed the measured ones by 13% in the median and were mostly too high, most of all in the magnets Fe and FeSn, at 1.7 and 2.6 times the measured."}, "notes": ["BoltzTraP2 interpolated the bands from 90 irreducible k-points. The sums over the Fermi surface are at 300 K, without spin–orbit coupling. The plasma frequency is Drude's, unscreened. All electrons are taken to have one mean free path λ, which isn't calculated. Correlations that make electrons heavier are left out.", "These are the figures of the magnetic order that is given, and can change much with that order."], "caution": "Some of these results are doubtful; see the notes after them.", "structure": {"cell": {"a": 5.64, "c": 3.992}, "sites": [["Sr", "2e", 0, 0.5, 0.5], ["In", "1a", 0, 0, 0], ["Ga", "1c", 0.5, 0.5, 0]], "relaxed_in": "r²SCAN", "starting_structure": "a calculated one from the Alexandria database"}, "values": {"plasma_frequency_eV": 1.49, "rms_fermi_velocity_1e5_m_per_s": 3.72, "resistivity_times_mean_free_path_1e-16_ohm_m2": 91.6, "lowest_plasma_frequency_eV": 1.46, "highest_plasma_frequency_eV": 1.5, "resistivity_times_mean_free_path_along_best_axis_1e-16_ohm_m2": 88.5, "resistivity_times_mean_free_path_along_worst_axis_1e-16_ohm_m2": 93.2}, "ground_state": {"method": "r²SCAN", "program": "dft", "energy_above_hull_meV_per_atom": 78, "magnetic_order": "antiferromagnetic"}, "notes_on_the_results": {"notes": ["The plasma frequency is 1.50 eV in the ab plane and 1.46 along c, with a root mean square of 1.49. On their own k-mesh, these sums have 0.20 states per eV and atom at the Fermi level.", "The resistivity times λ is 93.2 × 10⁻¹⁶ Ω m² in the ab plane and 88.5 along c, with a harmonic mean of 91.6.", "In this method it has few carriers, whose number rests on a slight overlap of the bands, so these figures are only rough.", "The remaining notes are on the crystal's structure and ground state.", "Only some starts reach its moments, and DFT often gives such a metal moments that the real one lacks, so this one's may not be real."]}, "run_times": {"this_property": ["r²SCAN single point with band energies, 3 runs (8 atoms, 864 k-points, spin-polarised): from 15 s (bands at 90 k-points) to 38 s (bands at 320 k-points) on 16 vCPUs, summing to 82 s.", "BoltzTraP2, band interpolation and Boltzmann transport, 2 runs (8 atoms): 5 s (14 bands, 39 irreducible k-points) and 7 s (12 bands, 90 irreducible k-points) on 4 vCPUs (AMD EPYC).", "Together these used 23 vCPU-minutes."]}}